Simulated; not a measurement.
{"defect": "C in place of Hf", "place": "0.1 Å into the amorphous SiO₂ from interface 2, amorphous HfO₂ over amorphous SiO₂", "stack": "amorphous HfO₂ on amorphous SiO₂", "series": ["an impurity on one Hf site of amorphous HfO₂ (at atom Hf21) in a stack of amorphous HfO₂ on amorphous SiO₂, by its element"], "model": "The clean cell has 225 atoms and is 11.0 × 11.0 Å in the plane. It repeats 12 Å of amorphous HfO₂ and 12 Å of amorphous SiO₂, with no vacuum. The periodic stack has 12 Å of amorphous HfO₂ and 12 Å of amorphous SiO₂, with two abrupt interfaces and no hydrogen. Both glasses were melted and quenched together, with walls to keep their cations from mixing, on the learned potential NEP89, and then annealed on the learned potential PET-MAD, while a restraint kept the layers from polarising along the normal. This one was chosen from 12 that r²SCAN relaxed, by their energies, gaps, built-in fields and odd coordinations. r²SCAN aged it by keeping whichever of 441 local disturbances lowered it, and relaxed its atoms and its period at a fixed area. It is one model of many possible local structures.", "method": "Plane-wave PAW DFT in our DFT code, with waves that fade out about a cutoff of 510 eV and end at 561, the one k-point (¼, ¼, ¼) and 0.01 eV of Gaussian smearing. The meta-GGA r²SCAN and the screened hybrid HSE06 each relaxed all the atoms, at a fixed lattice. The learned potential PET-MAD, which knows no charge, relaxed 92 starts near this site and proposed 30 forms. Rough neutral single points, and then the relaxed states' orbitals, suggested which charges could be stable with the Fermi level between about -0.5 and 7.0 eV on HSE06's scale below. No charge past ±4 was tried, nor past ±2 in a cell that differs from the clean one only by an O atom or an added H. r²SCAN relaxed the likeliest forms, and some that were built by rule, with the charge +4, +3, +2, +1, 0, −1, −2, −3 or −4. In each charge that it held, it also relaxed any new form among the lowest two that another learned potential found from those forms and 32 or more distortions. That search had two rounds, whose starts and forms are counted together, repeats included. The second had more and other distortions, and handed up to twice as many forms to r²SCAN. HSE06 relaxed the lowest of them and further starts, with the charge +2, +1, 0, −1, −2, −3 or −4. Each charge's lowest state was then solved again, in every functional, with a free spin and a search for lower electronic states. A charge counts only if it stays at the defect. Its periodic images are removed by this study's own solution of Komsa and Pasquarello's model, with a Gaussian charge and a fitted dipole between layers of calculated permittivity, lined up at the far atoms. As a check, HSE06 relaxed each state again in a cell of twice the area, without that search. A layer's band edges are calculated apart, in the same functional on a k-mesh, and lined up by the potential at its inner atoms. They are the bulk material's, and lack a thin layer's confinement, though a monolayer's are those of the lone sheet. A crystal's have r²SCAN's shift from spin–orbit coupling, which nothing else has, and a glass's lie in the tails of its bands. No energy has vibrations or temperature.", "known_errors": "Against 10 measured levels of dangling bonds at Si and SiC under SiO₂, HSE06 was 0.58 eV off on average (28% of the gap). That failed our check, as it did no better between like cases than predicting no change. On Si its +1/0 levels were on average 0.31 eV too low (28%), and its 0/−1 levels 0.13 eV too high (12%). On SiC those of a C adatom over a second-layer C, which may not be the measured centre, were 2.01 eV too high (62%). Against 46 measured levels of main-group defects in bulk crystals, placed in the middle of such stacks' channels, HSE06 gave a value for 43, and was 0.13 eV off on average (7% of the gap). That missed our marks, but beat predicting no change between like cases. Against 24 measured levels of transition metals placed likewise, HSE06 was 0.18 eV off on average (13% of the gap). That passed our check. Against 9 measured levels in insulators, which are less surely assigned, HSE06 gave a value for 7, and was 0.54 eV off on average (8% of the insulator's calculated gap), mostly too low. That missed our marks, but beat predicting no change between like cases. Against 36 measured valence offsets at insulators, HSE06 was 0.73 eV off on average (36% of their size), mostly too low. That missed our marks, but beat predicting no change between like cases. HSE06's isotropic hyperfine couplings were a median of 22% from 9 measured ones. That missed our marks, but beat predicting no change between like cases. This stack's HSE06 barrier for holes from amorphous HfO₂ into amorphous SiO₂, as a mean over its interfaces, is 0.37 eV (36%) under the median of 2 laboratories' measurements. A 4×4 k-mesh moved r²SCAN's formation energies of seven defects by up to 0.03 eV (about 1%) in a stack on Si that is 12 Å wide, and a Si vacancy's by 0.18 eV (about 5%) in one of 11 Å. The search for forms had one round unless the method says two, and it can miss a lower one, above all in a glass. After one round, a harder search put some charge over 0.1 eV lower in r²SCAN in 18 of 70 random defects, by 0.55 eV on average (19% of those formation energies) and up to 1.3. After two, a third round did so in 8 of 50 others, by 0.47 eV on average (23% of those formation energies) and up to 1.0. A state with fewer than two unpaired electrons had our DFT code's light search for lower electronic states, and its standard one lowered none of 180 such states. In 139 defects, VASP's r²SCAN levels on the same structures differed by 0.02 eV on average (0.8% of the first layer's HSE06 gap).", "notes": ["In HSE06 these atoms have left their sites in the clean stack, by up to 2.9 Å: in charge +2, O85, O169, O208 and O216; in charge +1 and 0, C226, O85 and O169; in charge −1 and −2, C226 and O187; in charge −3 and −4, C226. The energies and levels of such a charge include that rearrangement.", "In charge −3 the atoms ended in different forms in HSE06 and r²SCAN, so part of their difference is one of structure.", "In HSE06's charge +2, 0 and −2 the stack has rebonded well beyond the defect, and an atom over 5 Å away has moved by over 1 Å. Its energy and levels include that rearrangement.", "In HSE06's charge +2 the stack's own anions have bonded to each other (O170–O214), which takes two holes. A level that makes such a bond may be the stack's own, and the search reaches it beside only some defects.", "In HSE06's charge +2, 0, −1, −2, −3 and −4 the atoms that have moved or rebonded reach nearly or right across the cell, so that form may need its own periodic images. ", "The defect may have further levels in its own layer's wider gap, since a charge whose orbital lies in the bands of amorphous HfO₂ can't be kept on it here.", "In charge +2 it lies 0.9 Å into the amorphous HfO₂ from interface 2, amorphous HfO₂ over amorphous SiO₂."], "conventions": "Edges, levels and orbitals count from each functional's own valence edge of amorphous HfO₂, where that layer comes nearest to the defect. A formation energy has the Fermi level there, and exchanges atoms with graphite and hcp Hf. A solid element has its r²SCAN structure, a dense k-mesh, and no spin unless it's Cr, Mn, Fe, Co or Ni. A hybrid's energy for a metal is a doubtful zero, as the program often warned there of an unstable state, and its search lowered Co and Ni by 0.1 to 0.3 eV an atom. Atoms keep their numbers in the clean stack. The near atoms' places count from the defect's centre, with z across the layers. Each is at its periodic image nearest that, so a bond may cross the cell's edge. An IAO charge is an atom's charge in our DFT code's intrinsic atomic orbitals. A distortion includes any shift of whole layers against each other, which so small a cell can exaggerate.", "the_site_in_the_clean_stack_in_HSE06": {"atoms": [{"atom": "Hf21", "bonds_angstrom": ["O 2.034", "O 2.037", "O 2.109", "O 2.109", "O 2.209", "O 2.269", "O 2.329"], "iao_charge": 1.64}]}, "band_edges_eV": {"HSE06": {"amorphous HfO₂": {"valence": 0.0, "conduction": 5.55}, "amorphous SiO₂": {"valence": -0.46, "conduction": 7.01}}, "HISS": {"amorphous HfO₂": {"valence": 0.0, "conduction": 6.36}, "amorphous SiO₂": {"valence": -0.58, "conduction": 7.96}}, "TASK": {"amorphous HfO₂": {"valence": 0.0, "conduction": 5.32}, "amorphous SiO₂": {"valence": -0.48, "conduction": 8.02}}, "r²SCAN": {"amorphous HfO₂": {"valence": 0.0, "conduction": 4.44}, "amorphous SiO₂": {"valence": -0.39, "conduction": 5.98}}}, "lowest held charges as the Fermi level rises through the gap of amorphous HfO₂": {"HSE06": ["+2", "0", "−2", "−4"], "HISS": ["+2", "0", "−2", "−4"], "TASK": ["+1", "0", "−2", "−4"], "r²SCAN": ["+2", "0", "−2", "−4"]}, "charge_transition_levels": [{"charges": "+2/+1", "eV": {"HSE06": 1.54, "HISS": 2.21, "TASK": -0.41, "r²SCAN": 0.4}, "against amorphous HfO₂": {"in the gap": ["HSE06", "HISS", "r²SCAN"], "under the valence edge": ["TASK"]}, "in_HSE06": {"both_charges_can_be_the_lowest": false, "note": "The two charges differ in their bonds, so the distortion and any relaxation energy include that rebonding, which may have a barrier.", "from the edges of amorphous HfO₂, eV": {"over_valence": 1.54, "under_conduction": 4.02}, "from the edges of amorphous SiO₂, eV": {"over_valence": 2.0, "under_conduction": 5.47}}}, {"charges": "+2/0", "eV": {"HSE06": 1.1, "HISS": 1.64, "TASK": -0.2, "r²SCAN": 0.22}, "against amorphous HfO₂": {"in the gap": ["HSE06", "HISS", "r²SCAN"], "under the valence edge": ["TASK"]}, "in_HSE06": {"both_charges_can_be_the_lowest": true, "note": "The two charges differ in their bonds, so the distortion and any relaxation energy include that rebonding, which may have a barrier.", "from the edges of amorphous HfO₂, eV": {"over_valence": 1.1, "under_conduction": 4.45}, "from the edges of amorphous SiO₂, eV": {"over_valence": 1.57, "under_conduction": 5.9}}}, {"charges": "+1/0", "eV": {"HSE06": 0.67, "HISS": 1.08, "TASK": 0.01, "r²SCAN": 0.04}, "against amorphous HfO₂": {"in the gap": ["HSE06", "HISS", "TASK", "r²SCAN"]}, "in_HSE06": {"both_charges_can_be_the_lowest": false, "note": "The two charges differ in their bonds, so the distortion and any relaxation energy include that rebonding, which may have a barrier.", "from the edges of amorphous HfO₂, eV": {"over_valence": 0.67, "under_conduction": 4.88}, "from the edges of amorphous SiO₂, eV": {"over_valence": 1.13, "under_conduction": 6.34}, "at the fixed atoms of charge +1": {"vertical_level_eV": 2.49, "relaxation_energy_eV": 1.82}}}, {"charges": "0/−1", "eV": {"HSE06": 4.68, "HISS": 5.27, "TASK": 4.44, "r²SCAN": 3.92}, "against amorphous HfO₂": {"in the gap": ["HSE06", "HISS", "TASK", "r²SCAN"]}, "in_HSE06": {"both_charges_can_be_the_lowest": false, "mass_weighted_distortion_angstrom_root_u": 17.5, "note": "The two charges differ in their bonds, so the distortion and any relaxation energy include that rebonding, which may have a barrier.", "note_on_the_distortion": "Its largest move is O169's, about 7 Å from the defect, and may be a rearrangement of the stack's own. The atoms within 5 Å of the defect give 11.1 Å√u.", "from the edges of amorphous HfO₂, eV": {"over_valence": 4.68, "under_conduction": 0.88}, "from the edges of amorphous SiO₂, eV": {"over_valence": 5.14, "under_conduction": 2.33}, "at the fixed atoms of charge −1": {"vertical_level_eV": 2.96, "relaxation_energy_eV": 1.71}}}, {"charges": "0/−2", "eV": {"HSE06": 3.73, "HISS": 4.3, "TASK": 3.31, "r²SCAN": 2.91}, "against amorphous HfO₂": {"in the gap": ["HSE06", "HISS", "TASK", "r²SCAN"]}, "in_HSE06": {"both_charges_can_be_the_lowest": true, "note": "The two charges differ in their bonds, so the distortion and any relaxation energy include that rebonding, which may have a barrier.", "from the edges of amorphous HfO₂, eV": {"over_valence": 3.73, "under_conduction": 1.82}, "from the edges of amorphous SiO₂, eV": {"over_valence": 4.2, "under_conduction": 3.28}}}, {"charges": "−1/−2", "eV": {"HSE06": 2.79, "HISS": 3.32, "TASK": 2.19, "r²SCAN": 1.9}, "against amorphous HfO₂": {"in the gap": ["HSE06", "HISS", "TASK", "r²SCAN"]}, "in_HSE06": {"both_charges_can_be_the_lowest": false, "note": "The two charges differ in their bonds, so the distortion and any relaxation energy include that rebonding, which may have a barrier.", "from the edges of amorphous HfO₂, eV": {"over_valence": 2.79, "under_conduction": 2.77}, "from the edges of amorphous SiO₂, eV": {"over_valence": 3.25, "under_conduction": 4.22}, "at the fixed atoms of charge −1": {"vertical_level_eV": 5.41, "relaxation_energy_eV": 2.62}, "at the fixed atoms of charge −2": {"vertical_level_eV": 0.55, "relaxation_energy_eV": 2.24}}}, {"charges": "−2/−3", "eV": {"HSE06": 5.29, "HISS": 5.93, "TASK": 4.98, "r²SCAN": 4.3}, "against amorphous HfO₂": {"in the gap": ["HSE06", "HISS", "TASK", "r²SCAN"]}, "in_HSE06": {"both_charges_can_be_the_lowest": false, "note": "The two charges differ in their bonds, so the distortion and any relaxation energy include that rebonding, which may have a barrier.", "from the edges of amorphous HfO₂, eV": {"over_valence": 5.29, "under_conduction": 0.26}, "from the edges of amorphous SiO₂, eV": {"over_valence": 5.76, "under_conduction": 1.71}, "at the fixed atoms of charge −3": {"vertical_level_eV": 2.67, "relaxation_energy_eV": 2.62}}}, {"charges": "−2/−4", "eV": {"HSE06": 4.75, "HISS": 5.39, "TASK": 4.4, "r²SCAN": 3.86}, "against amorphous HfO₂": {"in the gap": ["HSE06", "HISS", "TASK", "r²SCAN"]}, "in_HSE06": {"both_charges_can_be_the_lowest": true, "note": "The two charges differ in their bonds, so the distortion and any relaxation energy include that rebonding, which may have a barrier.", "from the edges of amorphous HfO₂, eV": {"over_valence": 4.75, "under_conduction": 0.8}, "from the edges of amorphous SiO₂, eV": {"over_valence": 5.22, "under_conduction": 2.26}}}, {"charges": "−3/−4", "eV": {"HSE06": 4.21, "HISS": 4.86, "TASK": 3.81, "r²SCAN": 3.43}, "against amorphous HfO₂": {"in the gap": ["HSE06", "HISS", "TASK", "r²SCAN"]}, "in_HSE06": {"both_charges_can_be_the_lowest": false, "note": "The two charges differ in their bonds, so the distortion and any relaxation energy include that rebonding, which may have a barrier.", "from the edges of amorphous HfO₂, eV": {"over_valence": 4.21, "under_conduction": 1.34}, "from the edges of amorphous SiO₂, eV": {"over_valence": 4.68, "under_conduction": 2.8}, "at the fixed atoms of charge −3": {"vertical_level_eV": 5.96, "relaxation_energy_eV": 1.75}, "at the fixed atoms of charge −4": {"vertical_level_eV": 2.35, "relaxation_energy_eV": 1.86}}}], "U = E(q+1) + E(q−1) − 2E(q), in eV, by q": {"+1": {"HSE06": -0.87, "HISS": -1.14, "TASK": 0.42, "r²SCAN": -0.37}, "0": {"HSE06": 4.0, "HISS": 4.2, "TASK": 4.43, "r²SCAN": 3.88}, "−1": {"HSE06": -1.89, "HISS": -1.95, "TASK": -2.25, "r²SCAN": -2.02}, "−2": {"HSE06": 2.51, "HISS": 2.61, "TASK": 2.79, "r²SCAN": 2.4}, "−3": {"HSE06": -1.08, "HISS": -1.07, "TASK": -1.17, "r²SCAN": -0.88}}, "charge_states": [{"charge": "+2", "formation_energy_eV": {"HSE06": 5.54, "HISS": 5.04, "r²SCAN": 7.68}, "in_HSE06": {"net_spin_moment_mu_B": 0, "atoms": [{"atom": "C226", "bonds_angstrom": {"O85": 1.223, "O115": 1.286, "O102": 1.338}, "bond_angles_degrees": [116.4, 116.5, 127.0], "iao_charge": 0.75}, {"atom": "Hf2", "bonds_angstrom": {"O103": 1.984, "O120": 2.027, "O97": 2.057, "O108": 2.099, "O211": 2.11, "O105": 2.193}, "iao_charge": 1.53, "iao_charge_in_the_clean_stack": 1.54}, {"atom": "O89", "bonds_angstrom": {"Hf31": 2.018, "Hf26": 2.118, "Hf28": 2.192}, "bond_angles_degrees": [107.5, 115.7, 132.9], "iao_charge": -0.77, "iao_charge_in_the_clean_stack": -0.8}, {"atom": "Hf4", "bonds_angstrom": {"O225": 1.989, "O213": 2.005, "O212": 2.03, "O216": 2.121, "O169": 2.163, "O70": 2.319}, "iao_charge": 1.65, "iao_charge_in_the_clean_stack": 1.6}, {"atom": "O214", "bonds_angstrom": {"O170": 1.451, "Hf16": 2.178, "Hf5": 2.232}, "bond_angles_degrees": [66.4, 112.3, 144.6], "iao_charge": -0.45, "iao_charge_in_the_clean_stack": -0.82}, {"atom": "Hf5", "bonds_angstrom": {"O183": 2.006, "O63": 2.013, "O218": 2.056, "O170": 2.12, "O212": 2.159, "O54": 2.231, "O214": 2.232}, "iao_charge": 1.59, "iao_charge_in_the_clean_stack": 1.62}, {"atom": "O213", "bonds_angstrom": {"Si138": 1.583, "Hf4": 2.005}, "bond_angles_degrees": [134.7], "iao_charge": -0.85, "iao_charge_in_the_clean_stack": -0.85}, {"atom": "Hf27", "bonds_angstrom": {"O81": 1.93, "O99": 2.113, "O169": 2.119, "O70": 2.214, "O178": 2.246, "O223": 2.35}, "iao_charge": 1.65, "iao_charge_in_the_clean_stack": 1.65}], "new_bonds_angstrom": {"Hf4–O216": 2.12, "Hf13–O70": 2.35, "Hf15–O186": 2.35, "Hf16–O85": 2.34, "Hf22–O102": 2.52, "Hf27–O169": 2.12, "O85–C226": 1.22, "O102–C226": 1.34, "O115–C226": 1.29, "Si146–O157": 1.64, "O170–O214": 1.45}, "broken_bonds_angstrom": {"Hf2–O89": 3.19, "Hf4–O214": 3.24, "Hf5–O213": 3.71, "Hf27–O157": 3.48, "Hf31–O85": 4.01, "Hf31–O203": 3.33, "O85–Si146": 4.87}, "largest_move_of_a_host_atom_angstrom": {"within 5 Å": 2.96, "beyond": 1.98}, "included_correction_for_periodic_images_eV": 0.09, "near_atoms_angstrom": {"O85": [-0.84, -1.77, 0.07], "O187": [-0.67, 0.57, 2.08], "C226": [-1.6, -1.51, 1.0], "O170": [1.65, -1.99, -0.07], "O54": [2.39, 0.69, 1.06], "O115": [-2.64, -0.75, 0.96], "O67": [1.99, -1.08, -2.33], "Hf32": [1.06, 1.49, 2.71], "O102": [-1.37, -2.15, 2.15], "O63": [1.31, -0.85, 3.03], "Hf5": [2.69, -1.43, 1.69], "O214": [1.49, -3.11, 0.84], "Hf31": [-2.6, 1.23, 2.07], "Si138": [2.03, -2.52, -1.66], "O62": [-2.97, -1.97, -1.61], "Hf16": [-0.5, -3.98, 0.73], "O60": [0.77, -3.47, -2.05], "O223": [-3.31, 2.58, 0.49], "O208": [-2.43, -3.74, 0.41], "O103": [-2.3, 0.17, 3.95], "O183": [4.43, -0.43, 1.87], "O213": [3.47, -3.17, -1.5], "O89": [-4.42, 0.42, 2.4], "O218": [3.01, -2.67, 3.3], "Hf28": [-4.92, -1.32, 1.17], "O212": [4.32, -2.78, 1.27], "O105": [-3.11, 2.56, 3.45], "O178": [4.76, 2.22, 1.21], "O216": [-4.84, -3.19, -0.27], "Hf26": [4.76, 1.22, 3.14], "Hf4": [4.36, -4.29, -0.09], "O225": [2.81, -5.48, -0.45], "Hf2": [-3.28, 1.31, 5.24], "Hf27": [-4.94, 4.04, 1.34], "O81": [-3.63, 5.08, 2.32], "O120": [-1.95, 1.01, 6.73], "O108": [-4.13, -0.5, 5.87], "O99": [5.42, 3.47, 3.27], "O169": [-5.27, 5.08, -0.48], "O97": [-3.03, 3.26, 5.84], "O70": [4.55, -5.45, 1.91], "O211": [-5.37, 1.59, 5.11]}}, "higher_forms_without_the_electronic_search": {"r²SCAN": [{"eV_higher": 0.29, "net_spin_moment_mu_B": 0, "new_bonds_angstrom": {"Hf27–O169": 2.2, "Hf37–O186": 2.63, "O85–C226": 1.18, "O115–C226": 1.38, "Si146–O157": 1.63, "O170–O214": 1.49, "O187–C226": 1.35}, "broken_bonds_angstrom": {"Hf4–O214": 2.86, "Hf5–O213": 3.53, "Hf15–O187": 3.27, "Hf27–O157": 3.37, "Hf28–O212": 3.11, "Hf31–O85": 3.82, "O85–Si146": 4.09}}, {"eV_higher": 0.32, "net_spin_moment_mu_B": 0, "new_bonds_angstrom": {"Hf15–O115": 2.26, "Hf27–O169": 2.22, "Hf37–O186": 2.5, "O85–C226": 1.14, "Si146–O157": 1.63, "O170–O214": 1.49, "O187–C226": 1.18}, "broken_bonds_angstrom": {"Hf4–O214": 2.89, "Hf5–O213": 3.52, "Hf15–O187": 4.04, "Hf27–O157": 3.31, "Hf28–O212": 3.24, "Hf31–O85": 4.64, "Hf32–O187": 3.32, "O85–Si146": 3.69}}, {"eV_higher": 0.69, "net_spin_moment_mu_B": 0, "new_bonds_angstrom": {"Hf37–O186": 2.52, "O85–O115": 1.44, "O115–C226": 1.33, "O170–C226": 1.27, "O187–C226": 1.25}, "broken_bonds_angstrom": {"Hf2–O89": 3.11, "Hf5–O170": 2.9, "Hf28–O115": 5.19, "Hf31–O115": 3.36, "Hf32–O187": 3.33}}, {"eV_higher": 0.81, "net_spin_moment_mu_B": 0, "new_bonds_angstrom": {"Hf4–O216": 2.26, "Hf13–O70": 2.39, "Hf27–O169": 2.13, "Hf28–O85": 2.67, "O85–C226": 1.18, "O115–C226": 1.14, "Si146–O157": 1.63, "O170–O214": 1.49}, "broken_bonds_angstrom": {"Hf2–O89": 3.26, "Hf4–O214": 3.28, "Hf5–O213": 3.49, "Hf27–O157": 3.53, "Hf28–O115": 4.85, "Hf31–O115": 4.01, "Hf31–O203": 3.03, "O85–Si146": 3.57}}, {"eV_higher": 0.91, "net_spin_moment_mu_B": 0, "new_bonds_angstrom": {"Hf37–O186": 2.49, "O85–O223": 1.49, "O115–Si146": 1.71, "O115–C226": 1.3, "O170–C226": 1.28, "O187–C226": 1.27}, "broken_bonds_angstrom": {"Hf2–O89": 3.04, "Hf5–O170": 3.1, "Hf15–O187": 3.03, "Hf28–O115": 5.39, "Hf31–O115": 3.66, "Hf32–O187": 3.39, "Si146–O223": 2.68}}]}}, {"charge": "+1", "formation_energy_eV": {"HSE06": 7.08, "HISS": 7.26, "r²SCAN": 8.09}, "in_HSE06": {"net_spin_moment_mu_B": 1, "atoms": [{"atom": "C226", "bonds_angstrom": {"O85": 1.189, "O187": 1.323, "O170": 1.381}, "bond_angles_degrees": [114.2, 121.0, 124.8], "iao_charge": 0.73}, {"atom": "O115", "bonds_angstrom": {"Hf28": 2.099, "Hf31": 2.159, "Hf15": 2.417}, "bond_angles_degrees": [97.6, 122.5, 127.8], "iao_charge": -0.5, "iao_charge_in_the_clean_stack": -0.74}, {"atom": "Hf15", "bonds_angstrom": {"O102": 1.982, "O73": 1.988, "O103": 2.031, "O55": 2.115, "O63": 2.305, "O115": 2.417}, "iao_charge": 1.59, "iao_charge_in_the_clean_stack": 1.54}, {"atom": "O187", "bonds_angstrom": {"C226": 1.323, "Hf31": 2.307, "Hf32": 2.308}, "bond_angles_degrees": [96.4, 129.4, 133.6], "iao_charge": -0.6, "iao_charge_in_the_clean_stack": -0.74}, {"atom": "Hf27", "bonds_angstrom": {"O81": 1.942, "O70": 2.079, "O169": 2.138, "O178": 2.193, "O99": 2.205, "O157": 2.454}, "iao_charge": 1.65, "iao_charge_in_the_clean_stack": 1.65}, {"atom": "O223", "bonds_angstrom": {"Si146": 1.619, "Hf31": 1.964}, "bond_angles_degrees": [155.9], "iao_charge": -0.85, "iao_charge_in_the_clean_stack": -0.85}, {"atom": "Hf31", "bonds_angstrom": {"O223": 1.964, "O105": 1.993, "O115": 2.159, "O103": 2.198, "O203": 2.202, "O187": 2.307, "O89": 2.316}, "iao_charge": 1.59, "iao_charge_in_the_clean_stack": 1.58}, {"atom": "O85", "bonds_angstrom": {"C226": 1.189}, "iao_charge": -0.45, "iao_charge_in_the_clean_stack": -0.89}], "new_bonds_angstrom": {"Hf15–O115": 2.42, "Hf22–O102": 2.18, "Hf27–O169": 2.14, "Hf37–O186": 2.56, "O85–C226": 1.19, "Si146–O157": 1.73, "O170–C226": 1.38, "O187–C226": 1.32}, "broken_bonds_angstrom": {"Hf15–O187": 3.08, "Hf27–O223": 3.14, "Hf31–O85": 3.63, "O85–Si146": 3.42}, "largest_move_of_a_host_atom_angstrom": {"within 5 Å": 1.4, "beyond": 1.39}, "hirshfeld_spins": {"O115": 0.66, "O89": 0.24}, "hyperfine_couplings_MHz": [{"atom": "O115", "isotope": "O-17", "isotropic": -47.6, "principal_values": [-274.2, 65.1, 66.2]}, {"atom": "O89", "isotope": "O-17", "isotropic": -73.7, "principal_values": [-156.5, -32.4, -32.1]}, {"atom": "Hf26", "isotope": "Hf-177", "isotropic": 26.7, "principal_values": [22.9, 23.1, 34.2]}, {"atom": "O102", "isotope": "O-17", "isotropic": -5.9, "principal_values": [-14.6, -1.7, -1.5]}], "localised_orbitals": [{"eV": 2.06, "spin": "down", "filling": 0.0, "share_on_the_near_atoms": 0.67, "largest_shares": {"O115": 0.6, "O89": 0.22}}], "included_correction_for_periodic_images_eV": -0.01, "near_atoms_angstrom": {"C226": [-0.06, -0.12, 0.07], "O85": [-0.66, 0.14, -0.93], "O187": [-0.2, 0.52, 1.22], "O170": [0.84, -1.16, 0.1], "Si138": [1.6, -1.82, -1.29], "O54": [2.67, 0.66, 1.01], "O67": [1.95, -0.57, -2.19], "O115": [-2.52, -0.54, 1.85], "O63": [1.18, -0.87, 2.88], "Hf31": [-2.06, 1.55, 2.11], "Hf32": [1.29, 1.24, 2.83], "O208": [-1.25, -3.32, -0.47], "Hf5": [2.89, -1.5, 1.55], "O62": [-2.84, -1.63, -1.73], "O223": [-2.78, 2.42, 0.5], "O203": [-0.21, 2.6, 2.68], "O60": [0.87, -3.0, -2.08], "O213": [2.92, -2.35, -0.47], "O102": [-1.28, -2.88, 2.19], "Hf15": [-0.98, -1.41, 3.49], "Si146": [-2.94, 2.68, -1.09], "O103": [-1.62, 0.46, 3.96], "Hf28": [-4.45, -1.23, 1.4], "O89": [-4.09, 0.68, 2.79], "O105": [-2.84, 2.81, 3.45], "O73": [0.08, -1.55, 5.17], "O178": [4.89, 2.25, 1.08], "O157": [-4.14, 3.92, -0.99], "O55": [-1.91, -2.91, 4.66], "Hf27": [-5.23, 4.25, 1.18], "O70": [4.04, 5.24, 1.79], "O81": [-3.9, 5.2, 2.23], "O99": [5.37, 3.48, 3.2], "O169": [5.34, -5.31, -0.35]}}, "change of HSE06's formation energy in a cell of twice the area, eV": 0.11, "higher_forms_without_the_electronic_search": {"r²SCAN": [{"eV_higher": 0.22, "net_spin_moment_mu_B": 1, "new_bonds_angstrom": {"Hf4–O216": 2.12, "Hf13–O70": 2.34, "Hf15–O186": 2.39, "Hf16–O85": 2.32, "Hf22–O208": 2.72, "Hf27–O169": 2.11, "O85–C226": 1.23, "O102–C226": 1.35, "O115–C226": 1.29, "Si146–O157": 1.64}, "broken_bonds_angstrom": {"Hf2–O89": 3.18, "Hf4–O214": 3.28, "Hf5–O213": 3.66, "Hf27–O157": 3.48, "Hf31–O85": 4.01, "Hf31–O203": 3.35, "O85–Si146": 4.87}}, {"eV_higher": 0.3, "net_spin_moment_mu_B": 1, "new_bonds_angstrom": {"Hf16–O170": 2.39, "Hf27–O169": 2.19, "Hf37–O186": 2.6, "O85–C226": 1.19, "O115–C226": 1.37, "Si146–O157": 1.64, "O187–C226": 1.35}, "broken_bonds_angstrom": {"Hf15–O187": 3.23, "Hf27–O157": 3.06, "Hf28–O212": 2.9, "Hf31–O85": 3.79, "O85–Si146": 3.98}}, {"eV_higher": 0.69, "net_spin_moment_mu_B": 1, "new_bonds_angstrom": {"Hf37–O186": 2.54, "O115–C226": 1.24, "O170–C226": 1.34, "O187–C226": 1.29}, "broken_bonds_angstrom": {"Hf2–O89": 3.07, "Hf28–O115": 5.06, "Hf31–O115": 3.53, "Hf32–O187": 3.16}}]}}, {"charge": "0", "formation_energy_eV": {"HSE06": 7.75, "HISS": 8.33, "r²SCAN": 8.13}, "in_HSE06": {"net_spin_moment_mu_B": 0, "atoms": [{"atom": "C226", "bonds_angstrom": {"O85": 1.192, "O187": 1.317, "O170": 1.378}, "bond_angles_degrees": [114.5, 120.9, 124.6], "iao_charge": 0.74}, {"atom": "Hf5", "bonds_angstrom": {"O218": 2.016, "O183": 2.056, "O212": 2.112, "O213": 2.172, "O54": 2.187, "O63": 2.361, "O170": 2.694}, "iao_charge": 1.62, "iao_charge_in_the_clean_stack": 1.62}, {"atom": "O214", "bonds_angstrom": {"Hf4": 1.978, "Hf16": 1.98}, "bond_angles_degrees": [138.3], "iao_charge": -0.78, "iao_charge_in_the_clean_stack": -0.82}, {"atom": "Hf15", "bonds_angstrom": {"O102": 1.988, "O73": 2.036, "O103": 2.09, "O115": 2.163, "O55": 2.172, "O63": 2.275}, "iao_charge": 1.59, "iao_charge_in_the_clean_stack": 1.54}, {"atom": "O187", "bonds_angstrom": {"C226": 1.317, "Hf32": 2.239, "Hf31": 2.352}, "bond_angles_degrees": [95.7, 125.0, 137.5], "iao_charge": -0.59, "iao_charge_in_the_clean_stack": -0.74}, {"atom": "Hf27", "bonds_angstrom": {"O81": 1.944, "O70": 2.065, "O169": 2.126, "O178": 2.169, "O99": 2.206, "O157": 2.454}, "iao_charge": 1.64, "iao_charge_in_the_clean_stack": 1.65}, {"atom": "O223", "bonds_angstrom": {"Si146": 1.615, "Hf31": 1.983}, "bond_angles_degrees": [156.5], "iao_charge": -0.86, "iao_charge_in_the_clean_stack": -0.85}, {"atom": "Hf28", "bonds_angstrom": {"O75": 1.993, "O216": 2.008, "O115": 2.049, "O92": 2.091, "O183": 2.123, "O89": 2.336}, "iao_charge": 1.58, "iao_charge_in_the_clean_stack": 1.59}], "new_bonds_angstrom": {"Hf15–O115": 2.16, "Hf22–O102": 2.13, "Hf27–O169": 2.13, "Hf37–O186": 2.45, "O85–C226": 1.19, "Si146–O157": 1.73, "O170–C226": 1.38, "O187–C226": 1.32}, "broken_bonds_angstrom": {"Hf5–O214": 2.94, "Hf15–O187": 3.29, "Hf27–O223": 3.18, "Hf28–O212": 3.14, "Hf31–O85": 3.64, "O85–Si146": 3.34}, "largest_move_of_a_host_atom_angstrom": {"within 5 Å": 1.4, "beyond": 1.43}, "included_correction_for_periodic_images_eV": 0.0, "near_atoms_angstrom": {"C226": [0.0, 0.0, 0.0], "O85": [-0.63, 0.22, -0.99], "O187": [-0.03, 0.74, 1.09], "O170": [0.84, -1.09, 0.08], "Si138": [1.6, -1.82, -1.25], "O115": [-2.2, -0.51, 1.85], "O67": [2.01, -0.61, -2.18], "O54": [2.82, 0.63, 1.02], "O63": [1.15, -0.86, 2.83], "Hf31": [-1.98, 1.53, 2.13], "Hf32": [1.34, 1.24, 2.78], "O208": [-1.22, -3.37, -0.47], "O223": [-2.72, 2.4, 0.5], "O62": [-2.81, -1.63, -1.71], "Hf5": [3.05, -1.47, 1.56], "O60": [0.88, -2.99, -2.07], "O213": [2.88, -2.38, -0.4], "Hf15": [-0.98, -1.39, 3.41], "O102": [-1.23, -2.98, 2.24], "Si146": [-2.9, 2.67, -1.08], "O103": [-1.56, 0.51, 4.05], "Hf16": [-0.29, -4.36, 0.95], "O214": [1.64, -4.03, 1.25], "O75": [-4.51, -0.31, -0.28], "Hf28": [-4.14, -1.08, 1.52], "O216": [-3.58, -2.75, 0.55], "O89": [-4.1, 0.8, 2.9], "O218": [3.07, -2.39, 3.35], "O183": [4.85, -0.58, 1.99], "O73": [0.06, -1.5, 5.15], "O178": [4.96, 2.25, 1.06], "Hf4": [3.36, -4.42, 0.35], "O212": [4.43, -3.07, 1.44], "O157": [-4.09, 3.92, -0.97], "O92": [-4.22, -2.57, 2.98], "O55": [-1.93, -2.88, 4.67], "O70": [4.02, 5.15, 1.75], "Hf27": [-5.21, 4.25, 1.19], "O81": [-3.91, 5.23, 2.25], "O99": [5.39, 3.49, 3.22], "O169": [5.34, -5.34, -0.34]}}, "higher_forms_without_the_electronic_search": {"HSE06": [{"eV_higher": 0.1, "net_spin_moment_mu_B": 0, "new_bonds_angstrom": {"Hf15–O115": 2.15, "Hf22–O102": 2.12, "Hf37–O186": 2.41, "O85–C226": 1.27, "O170–C226": 1.29, "O187–C226": 1.26}, "broken_bonds_angstrom": {"Hf5–O170": 3.25, "Hf5–O214": 2.9, "Hf15–O187": 3.43, "Hf27–O223": 3.45, "Hf28–O212": 3.17, "Hf31–O85": 3.65}}], "r²SCAN": [{"eV_higher": 0.19, "net_spin_moment_mu_B": 0, "new_bonds_angstrom": {"Hf15–O115": 2.15, "Hf37–O186": 2.42, "O85–C226": 1.28, "O170–C226": 1.3, "O187–C226": 1.27}, "broken_bonds_angstrom": {"Hf5–O170": 3.23, "Hf15–O187": 3.43, "Hf27–O223": 3.43, "Hf28–O212": 3.15, "Hf31–O85": 3.65, "Hf37–O184": 3.15}}, {"eV_higher": 0.35, "net_spin_moment_mu_B": 0, "new_bonds_angstrom": {"Hf3–O210": 2.41, "Hf15–O115": 2.11, "Hf35–O55": 2.24, "Hf37–O186": 2.39, "Hf39–O105": 2.69, "O85–C226": 1.28, "O170–C226": 1.3, "O187–C226": 1.27}, "broken_bonds_angstrom": {"Hf5–O170": 3.35, "Hf5–O214": 3.11, "Hf15–O55": 3.03, "Hf15–O187": 3.1, "Hf27–O223": 3.44, "Hf28–O212": 3.14, "Hf31–O85": 3.63, "Hf35–O43": 3.24, "Hf37–O184": 3.25}}, {"eV_higher": 0.44, "net_spin_moment_mu_B": 0, "new_bonds_angstrom": {"Hf15–O115": 2.2, "Hf27–O169": 2.18, "Hf37–O186": 2.56, "Hf39–O105": 2.67, "O85–C226": 1.15, "Si146–O157": 1.67, "O187–C226": 1.17}, "broken_bonds_angstrom": {"Hf15–O187": 4.06, "Hf28–O212": 3.15, "Hf31–O85": 4.6, "Hf32–O187": 3.28, "O85–Si146": 3.68}}, {"eV_higher": 0.59, "net_spin_moment_mu_B": 0, "new_bonds_angstrom": {"Hf13–O70": 2.59, "Hf16–O170": 2.39, "Hf27–O169": 2.19, "O85–C226": 1.14, "O115–C226": 1.17, "Si146–O157": 1.65}, "broken_bonds_angstrom": {"Hf2–O89": 3.31, "Hf5–O54": 3.21, "Hf28–O115": 3.39, "Hf31–O85": 4.25, "Hf31–O203": 3.33, "O85–Si146": 3.65}}, {"eV_higher": 0.65, "net_spin_moment_mu_B": 0, "new_bonds_angstrom": {"Hf16–O170": 2.4, "Hf27–O169": 2.16, "Hf37–O186": 2.59, "O85–C226": 1.18, "O115–C226": 1.38, "Si146–O157": 1.67, "O187–C226": 1.35}, "broken_bonds_angstrom": {"Hf15–O187": 3.24, "Hf28–O212": 2.92, "Hf31–O85": 3.69, "O85–Si146": 3.66}}, {"eV_higher": 1.11, "net_spin_moment_mu_B": 0, "new_bonds_angstrom": {"Hf37–O186": 2.54, "O115–C226": 1.19, "O170–C226": 1.39, "O187–C226": 1.33}, "broken_bonds_angstrom": {"Hf2–O89": 2.95, "Hf28–O115": 4.56, "Hf31–O115": 3.6, "Hf32–O187": 3.14}}, {"eV_higher": 1.25, "net_spin_moment_mu_B": 0, "new_bonds_angstrom": {"O115–C226": 1.29, "O170–C226": 1.28, "O187–C226": 1.28}, "broken_bonds_angstrom": {"Hf4–O213": 3.11, "Hf5–O170": 4.0, "Hf28–O212": 3.06}}, {"eV_higher": 1.63, "net_spin_moment_mu_B": 0, "new_bonds_angstrom": {"Hf16–O170": 2.49, "Hf37–O186": 2.59, "O85–C226": 1.3, "O115–C226": 1.26, "O187–C226": 1.29}, "broken_bonds_angstrom": {"Hf2–O89": 3.15, "Hf28–O115": 2.96, "Hf31–O85": 3.16, "Hf31–O203": 2.9}}]}}, {"charge": "−1", "formation_energy_eV": {"HSE06": 12.42, "HISS": 13.6, "r²SCAN": 12.04}, "in_HSE06": {"net_spin_moment_mu_B": 1, "atoms": [{"atom": "C226", "bonds_angstrom": {"O187": 1.251, "O85": 1.275, "O170": 1.302}, "bond_angles_degrees": [118.9, 120.2, 120.8], "iao_charge": 0.78}, {"atom": "Hf15", "bonds_angstrom": {"O102": 1.997, "O73": 2.025, "O103": 2.069, "O115": 2.1, "O63": 2.109}, "iao_charge": 1.41, "iao_charge_in_the_clean_stack": 1.54}, {"atom": "Hf5", "bonds_angstrom": {"O183": 2.023, "O218": 2.037, "O212": 2.048, "O213": 2.133, "O63": 2.175, "O54": 2.175}, "iao_charge": 1.57, "iao_charge_in_the_clean_stack": 1.62}, {"atom": "O170", "bonds_angstrom": {"C226": 1.302, "Si138": 1.683}, "bond_angles_degrees": [137.8], "iao_charge": -0.58, "iao_charge_in_the_clean_stack": -0.86}, {"atom": "O214", "bonds_angstrom": {"Hf16": 1.936, "Hf4": 2.061}, "bond_angles_degrees": [139.5], "iao_charge": -0.81, "iao_charge_in_the_clean_stack": -0.82}, {"atom": "O55", "bonds_angstrom": {"Hf22": 2.019, "Hf18": 2.168, "Hf35": 2.342}, "bond_angles_degrees": [100.3, 121.3, 136.3], "iao_charge": -0.81, "iao_charge_in_the_clean_stack": -0.8}, {"atom": "O187", "bonds_angstrom": {"C226": 1.251, "Hf32": 2.24, "Hf31": 2.56}, "bond_angles_degrees": [86.0, 118.2, 146.2], "iao_charge": -0.52, "iao_charge_in_the_clean_stack": -0.74}, {"atom": "Hf27", "bonds_angstrom": {"O157": 1.944, "O81": 1.957, "O70": 2.026, "O178": 2.181, "O99": 2.208}, "iao_charge": 1.61, "iao_charge_in_the_clean_stack": 1.65}], "new_bonds_angstrom": {"Hf15–O115": 2.1, "Hf22–O102": 2.09, "Hf35–O55": 2.34, "Hf37–O186": 2.35, "Hf38–O103": 2.8, "Hf39–O105": 2.7, "O85–C226": 1.27, "O170–C226": 1.3, "O187–C226": 1.25}, "broken_bonds_angstrom": {"Hf5–O170": 3.44, "Hf5–O214": 3.09, "Hf15–O55": 3.18, "Hf15–O187": 3.29, "Hf27–O223": 3.48, "Hf28–O212": 3.23, "Hf31–O85": 3.72, "Hf35–O43": 3.16}, "largest_move_of_a_host_atom_angstrom": {"within 5 Å": 1.56, "beyond": 0.89}, "hirshfeld_spins": {"Hf15": 0.26, "Hf32": 0.21, "Hf31": 0.21, "O103": 0.04}, "hyperfine_couplings_MHz": [{"atom": "Hf15", "isotope": "Hf-177", "isotropic": 65.6, "principal_values": [53.9, 55.8, 87.1]}, {"atom": "Hf32", "isotope": "Hf-177", "isotropic": 20.7, "principal_values": [7.3, 10.7, 44.2]}, {"atom": "Hf31", "isotope": "Hf-177", "isotropic": 21.7, "principal_values": [14.6, 16.0, 34.4]}, {"atom": "O103", "isotope": "O-17", "isotropic": -10.5, "principal_values": [-20.4, -5.6, -5.3]}], "localised_orbitals": [{"eV": 3.44, "spin": "up", "filling": 1.0, "share_on_the_near_atoms": 0.52, "largest_shares": {"Hf15": 0.2, "Hf32": 0.16, "Hf31": 0.16, "O103": 0.07}}, {"eV": 5.31, "spin": "down", "filling": 0.0, "share_on_the_near_atoms": 0.54, "largest_shares": {"Hf15": 0.17, "Hf31": 0.15, "Hf32": 0.15, "C226": 0.06}}], "included_correction_for_periodic_images_eV": 0.0, "near_atoms_angstrom": {"C226": [-0.04, 0.37, -0.25], "O170": [0.42, -0.85, -0.33], "O187": [0.14, 1.04, 0.78], "O85": [-0.73, 0.83, -1.22], "Si138": [1.49, -1.72, -1.29], "O115": [-2.13, -0.38, 1.74], "O63": [1.28, -0.84, 2.61], "O67": [2.06, -0.58, -2.23], "O54": [2.87, 0.65, 1.01], "Hf32": [1.34, 1.28, 2.67], "O223": [-2.47, 2.19, 0.37], "Hf31": [-1.9, 1.63, 2.22], "Hf15": [-0.74, -1.07, 3.16], "O213": [2.63, -2.19, -0.24], "O62": [-2.67, -1.6, -1.67], "O208": [-1.22, -3.36, -0.38], "O60": [0.88, -2.95, -2.1], "Hf5": [3.16, -1.41, 1.67], "O102": [-1.25, -2.88, 2.5], "O103": [-1.63, 0.54, 4.12], "O214": [1.54, -4.01, 1.29], "Hf16": [-0.35, -4.37, 1.06], "O218": [3.1, -2.37, 3.47], "O73": [-0.02, -1.66, 4.95], "O183": [4.94, -0.51, 2.02], "Hf4": [3.32, -4.28, 0.29], "O212": [4.4, -3.03, 1.53], "O178": [5.02, 2.25, 1.13], "Hf22": [-2.75, -3.96, 3.48], "O55": [-2.31, -2.96, 5.18], "O157": [-4.76, 4.71, -0.53], "Hf27": [-5.11, 4.24, 1.33], "O70": [4.13, 5.21, 1.64], "O81": [-3.91, 5.32, 2.43], "Hf18": [-0.44, -3.3, 6.23], "O99": [5.36, 3.51, 3.34], "Hf35": [-3.5, -1.8, 6.82]}}, "higher_forms_without_the_electronic_search": {"HSE06": [{"eV_higher": 0.23, "net_spin_moment_mu_B": 1, "new_bonds_angstrom": {"Hf15–O115": 2.09, "Hf22–O102": 2.1, "Hf35–O55": 2.29, "Hf37–O186": 2.37, "Hf39–O105": 2.65, "O85–C226": 1.32, "O170–C226": 1.38, "O187–C226": 1.38}, "broken_bonds_angstrom": {"Hf5–O170": 3.44, "Hf5–O214": 3.17, "Hf15–O55": 3.35, "Hf27–O223": 3.38, "Hf28–O212": 3.07, "Hf31–O85": 3.42, "Hf35–O43": 3.21}}], "r²SCAN": [{"eV_higher": 0.15, "net_spin_moment_mu_B": 1, "new_bonds_angstrom": {"Hf15–O115": 2.09, "Hf35–O55": 2.27, "Hf37–O186": 2.38, "Hf39–O105": 2.63, "O85–C226": 1.33, "O170–C226": 1.39, "O187–C226": 1.38}, "broken_bonds_angstrom": {"Hf5–O170": 3.43, "Hf5–O214": 3.14, "Hf15–O55": 3.36, "Hf27–O223": 3.35, "Hf28–O212": 3.04, "Hf31–O85": 3.43, "Hf35–O43": 3.21, "Hf37–O184": 3.32}}, {"eV_higher": 0.47, "net_spin_moment_mu_B": 1, "new_bonds_angstrom": {"Hf13–O183": 2.19, "Hf15–O115": 2.2, "Hf16–O170": 2.45, "Hf26–O54": 2.81, "Hf31–C226": 2.57, "Hf37–O186": 2.39, "Hf38–O103": 2.74, "Hf39–O105": 2.25, "O85–C226": 1.26, "O187–C226": 1.2}, "broken_bonds_angstrom": {"Hf2–O105": 2.95, "Hf5–O183": 3.3, "Hf11–O69": 2.84, "Hf15–O187": 3.88, "Hf28–O212": 3.4, "Hf31–O85": 3.28, "Hf31–O187": 3.23}}, {"eV_higher": 1.18, "net_spin_moment_mu_B": 1, "new_bonds_angstrom": {"Hf37–O186": 2.61, "O115–C226": 1.19, "O170–C226": 1.38, "O187–C226": 1.33}, "broken_bonds_angstrom": {"Hf28–O115": 4.16, "Hf28–O212": 3.01, "Hf31–O115": 3.48}}, {"eV_higher": 1.45, "net_spin_moment_mu_B": 1, "new_bonds_angstrom": {"Hf16–O170": 2.42, "Hf31–C226": 2.17, "O85–C226": 1.33, "O115–C226": 1.32, "O187–C226": 1.34}, "broken_bonds_angstrom": {"Hf2–O89": 3.0, "Hf31–O85": 3.02}}]}}, {"charge": "−2", "formation_energy_eV": {"HSE06": 15.21, "HISS": 16.92, "r²SCAN": 13.94}, "in_HSE06": {"net_spin_moment_mu_B": 0, "atoms": [{"atom": "C226", "bonds_angstrom": {"O187": 1.244, "O85": 1.307, "Hf31": 2.293}, "bond_angles_degrees": [117.0, 121.1, 121.2], "iao_charge": 0.25}, {"atom": "Hf2", "bonds_angstrom": {"O97": 2.015, "O108": 2.052, "O120": 2.08, "O103": 2.086, "O89": 2.091, "O211": 2.173}, "iao_charge": 1.5, "iao_charge_in_the_clean_stack": 1.54}, {"atom": "O105", "bonds_angstrom": {"Hf31": 1.964, "Hf29": 2.187, "Hf39": 2.187}, "bond_angles_degrees": [108.2, 110.0, 140.7], "iao_charge": -0.76, "iao_charge_in_the_clean_stack": -0.77}, {"atom": "Hf5", "bonds_angstrom": {"O218": 2.017, "O214": 2.082, "O170": 2.158, "O212": 2.187, "O213": 2.202, "O63": 2.296, "O54": 2.316}, "iao_charge": 1.6, "iao_charge_in_the_clean_stack": 1.62}, {"atom": "O183", "bonds_angstrom": {"Hf28": 2.05, "Hf26": 2.057, "Hf13": 2.252}, "bond_angles_degrees": [98.6, 119.8, 137.3], "iao_charge": -0.78, "iao_charge_in_the_clean_stack": -0.75}, {"atom": "Hf11", "bonds_angstrom": {"O181": 2.021, "O84": 2.055, "O163": 2.116, "O204": 2.143, "O65": 2.15, "O194": 2.217}, "iao_charge": 1.58, "iao_charge_in_the_clean_stack": 1.6}, {"atom": "O69", "bonds_angstrom": {"Hf8": 2.122, "Hf20": 2.142, "Hf34": 2.148}, "bond_angles_degrees": [96.6, 103.9, 105.0], "iao_charge": -0.81, "iao_charge_in_the_clean_stack": -0.83}, {"atom": "Hf15", "bonds_angstrom": {"O102": 2.009, "O73": 2.069, "O55": 2.122, "O115": 2.126, "O63": 2.127, "O103": 2.176}, "iao_charge": 1.56, "iao_charge_in_the_clean_stack": 1.54}], "new_bonds_angstrom": {"Hf13–O183": 2.25, "Hf15–O115": 2.13, "Hf16–O170": 2.43, "Hf22–O102": 2.14, "Hf26–O54": 2.82, "Hf31–C226": 2.29, "Hf37–O186": 2.28, "Hf38–O73": 2.8, "Hf38–O103": 2.54, "Hf39–O105": 2.19, "O85–C226": 1.31, "O187–C226": 1.24}, "broken_bonds_angstrom": {"Hf2–O105": 3.02, "Hf5–O183": 3.34, "Hf11–O69": 2.99, "Hf15–O187": 3.86, "Hf28–O89": 2.97, "Hf28–O212": 3.33, "Hf31–O85": 3.17, "Hf31–O187": 3.12, "Hf38–O109": 2.9}, "largest_move_of_a_host_atom_angstrom": {"within 5 Å": 1.77, "beyond": 1.07}, "localised_orbitals": [{"eV": 1.29, "spin": "both", "filling": 1.0, "share_on_the_near_atoms": 0.91, "largest_shares": {"C226": 0.36, "O187": 0.22, "O85": 0.14, "Hf31": 0.09}}], "included_correction_for_periodic_images_eV": 0.18, "near_atoms_angstrom": {"O187": [0.63, 0.93, 0.78], "C226": [-0.55, 1.29, 0.58], "O85": [-0.99, 1.22, -0.65], "O170": [0.76, -1.95, 0.15], "O67": [1.72, -0.8, -2.11], "Si138": [1.55, -2.15, -1.25], "O115": [-2.18, -0.35, 1.96], "O63": [0.96, -0.87, 2.8], "Hf32": [1.52, 1.22, 2.74], "O54": [3.13, 0.27, 1.21], "Hf5": [2.48, -1.94, 1.45], "Hf31": [-1.96, 1.73, 2.33], "O62": [-2.76, -1.58, -1.8], "O208": [-1.25, -3.44, -0.66], "O102": [-1.23, -2.82, 2.16], "Hf15": [-1.02, -1.31, 3.46], "O223": [-3.06, 2.47, 0.56], "O213": [2.99, -2.56, -0.6], "O60": [1.0, -3.32, -2.22], "Hf28": [-3.94, -1.14, 1.42], "O214": [1.8, -3.91, 1.38], "O103": [-1.55, 0.66, 4.21], "O218": [3.03, -2.23, 3.37], "O89": [-3.93, 1.26, 3.16], "O105": [-2.34, 3.41, 3.29], "O73": [0.0, -1.36, 5.26], "O212": [4.35, -3.07, 1.5], "O55": [-1.81, -2.88, 4.65], "Hf39": [-0.43, 4.35, 3.79], "Hf26": [4.98, 1.16, 3.15], "O183": [5.4, -0.76, 2.57], "O65": [1.63, 4.8, 3.62], "Hf2": [-3.31, 1.25, 5.16], "O181": [1.58, -3.31, 5.39], "Hf13": [5.06, -2.84, 3.36], "O108": [-4.17, -0.52, 5.75], "O120": [-2.05, 0.93, 6.78], "O97": [-3.18, 3.18, 5.73], "Hf29": [-3.98, 4.45, 4.29], "O194": [3.28, 3.85, 5.4], "O204": [3.87, -4.81, 4.27], "O84": [0.1, -5.35, 5.57], "O211": [-5.46, 1.58, 5.23], "Hf11": [2.15, -5.24, 5.47], "O163": [3.55, -4.86, 7.01], "O69": [1.27, 5.06, 8.24], "Hf20": [0.6, 3.29, 9.24], "Hf34": [0.41, -4.34, 9.38], "Hf8": [3.27, 5.33, 8.9]}}, "higher_forms_without_the_electronic_search": {"r²SCAN": [{"eV_higher": 0.35, "net_spin_moment_mu_B": 0, "new_bonds_angstrom": {"Hf13–O183": 2.59, "Hf14–O50": 2.3, "Hf15–O115": 2.11, "Hf16–O170": 2.5, "Hf37–O186": 2.24, "Hf38–O73": 2.6, "Hf38–O103": 2.38, "Hf39–O105": 2.19, "O85–C226": 1.2, "Si146–C226": 1.92, "O187–C226": 1.36}, "broken_bonds_angstrom": {"Hf2–O105": 3.0, "Hf5–O183": 3.31, "Hf11–O69": 3.25, "Hf15–O187": 3.53, "Hf20–O50": 3.04, "Hf28–O89": 3.13, "Hf28–O212": 3.21, "Hf31–O85": 4.18, "Hf37–O184": 3.2, "Hf38–O109": 3.11, "O85–Si146": 2.73}}, {"eV_higher": 0.4, "net_spin_moment_mu_B": 0, "new_bonds_angstrom": {"Hf13–O183": 2.43, "Hf15–O115": 2.11, "Hf16–O170": 2.53, "Hf32–C226": 2.52, "Hf37–O186": 2.29, "Hf38–O73": 2.76, "Hf38–O103": 2.54, "Hf39–O105": 2.14, "O187–C226": 1.13}, "broken_bonds_angstrom": {"Hf2–O105": 3.0, "Hf5–O183": 3.31, "Hf11–O69": 2.93, "Hf15–O187": 5.11, "Hf28–O89": 3.08, "Hf28–O212": 3.17, "Hf31–O187": 4.29, "Hf32–O187": 3.56, "Hf37–O184": 3.15, "Hf38–O109": 2.89}}, {"eV_higher": 0.63, "net_spin_moment_mu_B": 0, "new_bonds_angstrom": {"Hf15–O115": 2.14, "Hf15–C226": 2.27, "Hf35–O55": 2.23, "Hf37–O186": 2.43, "Hf39–O105": 2.56, "O170–C226": 1.29, "O187–C226": 1.3}, "broken_bonds_angstrom": {"Hf5–O170": 3.57, "Hf5–O214": 3.03, "Hf15–O55": 3.41, "Hf28–O212": 3.1, "Hf35–O43": 3.22, "Hf37–O184": 3.33}}, {"eV_higher": 0.72, "net_spin_moment_mu_B": 0, "new_bonds_angstrom": {"Hf3–O210": 2.51, "Hf5–O202": 2.5, "Hf13–O70": 2.58, "Hf15–O115": 2.11, "Hf35–O55": 2.21, "Hf37–O186": 2.45, "Hf38–O103": 2.68, "Hf39–O105": 2.16, "O85–Si138": 1.67, "O85–C226": 1.38, "Si146–C226": 1.97, "O170–C226": 1.2}, "broken_bonds_angstrom": {"Hf2–O105": 2.85, "Hf5–O170": 4.23, "Hf5–O214": 3.5, "Hf15–O55": 3.26, "Hf27–O223": 3.9, "Hf28–O89": 3.28, "Hf31–O85": 4.52, "Hf35–O43": 3.21, "Hf37–O184": 3.33, "O85–Si146": 2.95, "Si138–O170": 3.02}}, {"eV_higher": 0.8, "net_spin_moment_mu_B": 0, "new_bonds_angstrom": {"Hf15–O115": 2.15, "Hf35–O55": 2.34, "Hf37–O186": 2.4, "Si138–C226": 1.91, "O170–C226": 1.18, "O208–C226": 1.47}, "broken_bonds_angstrom": {"Hf5–O170": 4.59, "Hf5–O214": 2.93, "Hf15–O55": 3.32, "Hf28–O212": 3.12, "Hf35–O43": 3.19, "Hf37–O184": 3.33, "Si138–O170": 2.74}}, {"eV_higher": 0.88, "net_spin_moment_mu_B": 0, "new_bonds_angstrom": {"Hf13–O183": 2.18, "Hf15–O115": 2.13, "Hf16–O170": 2.38, "Hf26–O54": 2.72, "Hf37–O186": 2.35, "Hf38–O73": 2.78, "Hf38–O103": 2.58, "Hf39–O105": 2.2, "O187–C226": 1.16}, "broken_bonds_angstrom": {"Hf2–O105": 2.83, "Hf5–O183": 3.29, "Hf15–O187": 3.91, "Hf28–O212": 3.4, "Hf31–O187": 3.39, "Hf38–O109": 2.86}}, {"eV_higher": 1.78, "net_spin_moment_mu_B": 0, "new_bonds_angstrom": {"Hf14–O50": 2.3, "Hf15–O115": 2.08, "Hf35–O55": 2.31, "Hf37–O186": 2.27, "Hf38–O103": 2.46, "Hf39–O105": 2.52, "O85–C226": 1.29, "O170–C226": 1.32, "O187–C226": 1.25}, "broken_bonds_angstrom": {"Hf5–O170": 3.56, "Hf5–O214": 3.08, "Hf11–O69": 2.97, "Hf15–O55": 3.27, "Hf15–O187": 3.38, "Hf20–O50": 3.09, "Hf27–O223": 3.49, "Hf28–O212": 3.24, "Hf31–O85": 3.81, "Hf35–O43": 3.23, "Hf37–O184": 3.23, "Hf38–O109": 3.0}}, {"eV_higher": 2.17, "net_spin_moment_mu_B": 0, "new_bonds_angstrom": {"Hf16–O170": 2.36, "O115–C226": 1.37, "O187–C226": 1.37}}, {"eV_higher": 3.37, "net_spin_moment_mu_B": 0, "new_bonds_angstrom": {"Hf37–O186": 2.5, "O115–C226": 1.19, "O170–C226": 1.38, "O187–C226": 1.33}, "broken_bonds_angstrom": {"Hf28–O115": 4.1, "Hf28–O212": 3.15, "Hf31–O115": 3.47}}]}}, {"charge": "−3", "formation_energy_eV": {"HSE06": 20.51, "HISS": 22.86, "r²SCAN": 18.25}, "in_HSE06": {"net_spin_moment_mu_B": 1, "atoms": [{"atom": "C226", "bonds_angstrom": {"O170": 1.342, "O187": 1.399, "Hf15": 2.318, "Hf5": 2.587}, "bond_angles_degrees": [67.8, 101.2, 109.5, 113.5, 114.0, 140.4], "iao_charge": -0.01}, {"atom": "Hf5", "bonds_angstrom": {"O218": 2.108, "O212": 2.127, "O63": 2.129, "O213": 2.143, "O183": 2.145, "O54": 2.186, "C226": 2.587, "O214": 2.754}, "iao_charge": 1.52, "iao_charge_in_the_clean_stack": 1.62}, {"atom": "O170", "bonds_angstrom": {"C226": 1.342, "Si138": 1.649}, "bond_angles_degrees": [117.2], "iao_charge": -0.57, "iao_charge_in_the_clean_stack": -0.86}, {"atom": "Hf15", "bonds_angstrom": {"O102": 1.968, "O103": 2.092, "O73": 2.126, "O115": 2.152, "O187": 2.209, "O63": 2.222, "C226": 2.318}, "iao_charge": 1.43, "iao_charge_in_the_clean_stack": 1.54}, {"atom": "O55", "bonds_angstrom": {"Hf22": 2.055, "Hf18": 2.163, "Hf35": 2.244}, "bond_angles_degrees": [101.6, 121.1, 136.6], "iao_charge": -0.81, "iao_charge_in_the_clean_stack": -0.8}, {"atom": "Hf28", "bonds_angstrom": {"O216": 1.985, "O75": 2.015, "O115": 2.032, "O183": 2.098, "O92": 2.135, "O89": 2.312}, "iao_charge": 1.57, "iao_charge_in_the_clean_stack": 1.59}, {"atom": "O212", "bonds_angstrom": {"Hf13": 2.032, "Hf4": 2.038, "Hf5": 2.127}, "bond_angles_degrees": [99.7, 103.8, 129.5], "iao_charge": -0.75, "iao_charge_in_the_clean_stack": -0.78}, {"atom": "Hf35", "bonds_angstrom": {"O108": 1.979, "O171": 1.983, "O160": 2.08, "O79": 2.174, "O224": 2.221, "O55": 2.244}, "iao_charge": 1.53, "iao_charge_in_the_clean_stack": 1.5}], "new_bonds_angstrom": {"Hf5–C226": 2.59, "Hf15–O115": 2.15, "Hf15–C226": 2.32, "Hf22–O102": 2.07, "Hf35–O55": 2.24, "Hf37–O186": 2.54, "O170–C226": 1.34, "O187–C226": 1.4}, "broken_bonds_angstrom": {"Hf5–O170": 3.36, "Hf15–O55": 3.43, "Hf28–O212": 3.16, "Hf35–O43": 3.23}, "largest_move_of_a_host_atom_angstrom": {"within 5 Å": 0.83, "beyond": 0.96}, "hirshfeld_spins": {"C226": 0.42, "O170": 0.14, "Hf15": 0.12, "Hf5": 0.1}, "hyperfine_couplings_MHz": [{"atom": "C226", "isotope": "C-13", "isotropic": 53.6, "principal_values": [-8.2, -2.7, 171.5]}, {"atom": "Hf15", "isotope": "Hf-177", "isotropic": 63.2, "principal_values": [55.5, 60.0, 74.2]}, {"atom": "O170", "isotope": "O-17", "isotropic": -14.2, "principal_values": [-59.3, 8.2, 8.6]}, {"atom": "Hf5", "isotope": "Hf-177", "isotropic": 36.9, "principal_values": [29.9, 30.4, 50.3]}], "localised_orbitals": [{"eV": 1.25, "spin": "up", "filling": 1.0, "share_on_the_near_atoms": 0.89, "largest_shares": {"C226": 0.32, "O187": 0.15, "O170": 0.15, "O63": 0.06}}, {"eV": 1.63, "spin": "down", "filling": 1.0, "share_on_the_near_atoms": 0.91, "largest_shares": {"C226": 0.38, "O170": 0.14, "O187": 0.14, "O63": 0.06}}, {"eV": 3.28, "spin": "up", "filling": 1.0, "share_on_the_near_atoms": 0.93, "largest_shares": {"C226": 0.44, "O170": 0.14, "O187": 0.1, "Hf15": 0.08}}, {"eV": 5.64, "spin": "down", "filling": 0.0, "share_on_the_near_atoms": 0.86, "largest_shares": {"C226": 0.36, "Hf15": 0.12, "Hf5": 0.11, "O170": 0.09}}], "included_correction_for_periodic_images_eV": 0.41, "near_atoms_angstrom": {"O170": [0.3, -0.93, -0.4], "C226": [0.48, -0.87, 0.93], "O187": [0.11, 0.36, 1.49], "O85": [-1.25, 1.84, 0.06], "Si138": [1.43, -1.74, -1.28], "O115": [-2.31, -0.42, 1.68], "O54": [2.78, 0.64, 1.11], "O67": [1.99, -0.61, -2.25], "Hf31": [-1.95, 1.61, 1.92], "Hf15": [-0.69, -1.12, 2.91], "O213": [2.64, -2.21, -0.3], "O62": [-2.73, -1.46, -1.61], "O63": [1.48, -0.71, 3.1], "Hf32": [1.37, 1.33, 2.95], "O208": [-1.34, -3.33, -0.39], "Hf5": [2.88, -1.47, 1.69], "O60": [0.84, -2.96, -2.14], "O102": [-1.39, -2.91, 2.47], "O103": [-1.49, 0.57, 3.84], "O214": [1.54, -3.85, 1.34], "O223": [-3.42, 2.75, 0.55], "O216": [-3.7, -2.68, 0.56], "O75": [-4.61, -0.24, -0.25], "Hf28": [-4.24, -1.05, 1.55], "O89": [-4.14, 0.81, 2.93], "O73": [-0.04, -1.75, 4.84], "O183": [4.79, -0.57, 2.08], "O218": [3.09, -2.42, 3.56], "Hf4": [3.31, -4.3, 0.29], "O212": [4.31, -3.04, 1.55], "O92": [-4.26, -2.58, 3.04], "Hf22": [-2.81, -4.04, 3.47], "O55": [-2.35, -3.05, 5.22], "Hf13": [4.89, -3.34, 3.48], "O108": [-4.08, -0.47, 5.5], "Hf18": [-0.43, -3.31, 6.18], "Hf35": [-3.47, -1.86, 6.76], "O171": [-1.62, -2.05, 7.45], "O79": [-3.4, -0.5, 8.45], "O160": [-4.04, -3.79, 7.31], "O224": [-5.46, -1.47, 7.65]}}, "higher_forms_without_the_electronic_search": {"r²SCAN": [{"eV_higher": 0.04, "net_spin_moment_mu_B": 1, "new_bonds_angstrom": {"Hf5–C226": 2.62, "Hf15–O115": 2.16, "Hf15–C226": 2.31, "Hf35–O55": 2.23, "Hf37–O186": 2.55, "Hf39–O105": 2.68, "O170–C226": 1.35, "O187–C226": 1.41}, "broken_bonds_angstrom": {"Hf5–O170": 3.38, "Hf15–O55": 3.43, "Hf28–O212": 3.13, "Hf35–O43": 3.23, "Hf37–O184": 3.26}}, {"eV_higher": 0.24, "net_spin_moment_mu_B": 1, "new_bonds_angstrom": {"Hf5–C226": 2.72, "Hf15–O115": 2.15, "Hf15–O170": 2.52, "Hf35–O55": 2.29, "Hf37–O186": 2.41, "Si138–C226": 1.87, "O170–C226": 1.17}, "broken_bonds_angstrom": {"Hf5–O170": 3.53, "Hf15–O55": 3.41, "Hf28–O212": 3.14, "Hf31–O89": 2.86, "Hf35–O43": 3.21, "Hf37–O184": 3.33, "Si138–O170": 2.88}}, {"eV_higher": 0.46, "net_spin_moment_mu_B": 1, "new_bonds_angstrom": {"Hf15–O115": 2.17, "Hf15–C226": 2.2, "Hf35–O55": 2.26, "Hf37–O186": 2.41, "O170–C226": 1.38, "O187–C226": 1.43}, "broken_bonds_angstrom": {"Hf15–O55": 3.4, "Hf28–O212": 3.1, "Hf35–O43": 3.22, "Hf37–O184": 3.32}}, {"eV_higher": 0.49, "net_spin_moment_mu_B": 1, "new_bonds_angstrom": {"Hf14–O50": 2.3, "Hf15–O115": 2.07, "Hf15–C226": 2.35, "Hf26–O54": 2.78, "Hf35–O55": 2.26, "Hf37–O186": 2.35, "Hf38–O103": 2.65, "Hf39–O105": 2.39, "O170–C226": 1.35, "O187–C226": 1.25}, "broken_bonds_angstrom": {"Hf5–O170": 3.64, "Hf5–O214": 3.0, "Hf11–O69": 2.98, "Hf15–O55": 3.41, "Hf15–O187": 3.13, "Hf20–O50": 3.09, "Hf28–O212": 3.16, "Hf31–O187": 3.44, "Hf35–O43": 3.29, "Hf37–O184": 3.31, "Hf38–O109": 2.89}}, {"eV_higher": 1.97, "net_spin_moment_mu_B": 1, "new_bonds_angstrom": {"Hf15–O115": 2.49, "Hf16–O170": 2.48, "Hf35–O55": 2.3, "Hf37–O186": 2.51, "O115–C226": 1.27}, "broken_bonds_angstrom": {"Hf15–O55": 3.36, "Hf31–O89": 3.12, "Hf35–O43": 3.21, "Hf37–O184": 3.25}}]}}, {"charge": "−4", "formation_energy_eV": {"HSE06": 24.72, "HISS": 27.71, "r²SCAN": 21.67}, "in_HSE06": {"net_spin_moment_mu_B": 0, "atoms": [{"atom": "C226", "bonds_angstrom": {"O170": 1.237, "Si138": 1.856, "Hf5": 2.345}, "bond_angles_degrees": [97.9, 125.6, 132.2], "iao_charge": -0.17}, {"atom": "Hf5", "bonds_angstrom": {"O218": 2.116, "O183": 2.123, "O63": 2.143, "O212": 2.144, "O54": 2.261, "O213": 2.285, "C226": 2.345, "O214": 2.536}, "iao_charge": 1.48, "iao_charge_in_the_clean_stack": 1.62}, {"atom": "O170", "bonds_angstrom": {"C226": 1.237, "Hf15": 2.222, "Hf16": 2.45}, "bond_angles_degrees": [100.0, 101.2, 124.3], "iao_charge": -0.39, "iao_charge_in_the_clean_stack": -0.86}, {"atom": "Hf15", "bonds_angstrom": {"O102": 2.01, "O187": 2.052, "O103": 2.086, "O115": 2.153, "O73": 2.161, "O63": 2.189, "O170": 2.222}, "iao_charge": 1.51, "iao_charge_in_the_clean_stack": 1.54}, {"atom": "O55", "bonds_angstrom": {"Hf22": 2.067, "Hf18": 2.149, "Hf35": 2.244}, "bond_angles_degrees": [102.5, 120.1, 137.0], "iao_charge": -0.82, "iao_charge_in_the_clean_stack": -0.8}, {"atom": "Hf28", "bonds_angstrom": {"O115": 1.998, "O216": 2.01, "O75": 2.024, "O183": 2.087, "O92": 2.134, "O89": 2.299}, "iao_charge": 1.57, "iao_charge_in_the_clean_stack": 1.59}, {"atom": "O212", "bonds_angstrom": {"Hf13": 2.017, "Hf4": 2.033, "Hf5": 2.144}, "bond_angles_degrees": [97.5, 103.0, 134.2], "iao_charge": -0.76, "iao_charge_in_the_clean_stack": -0.78}, {"atom": "Hf31", "bonds_angstrom": {"O187": 2.013, "O85": 2.028, "O115": 2.084, "O105": 2.133, "O203": 2.26, "O223": 2.309, "O103": 2.359}, "iao_charge": 1.57, "iao_charge_in_the_clean_stack": 1.58}], "new_bonds_angstrom": {"Hf5–C226": 2.35, "Hf15–O115": 2.15, "Hf15–O170": 2.22, "Hf16–O170": 2.45, "Hf22–O102": 2.03, "Hf35–O55": 2.24, "Hf35–O184": 2.82, "Hf37–O186": 2.4, "Si138–C226": 1.86, "O170–C226": 1.24}, "broken_bonds_angstrom": {"Hf5–O170": 3.23, "Hf15–O55": 3.51, "Hf28–O212": 3.18, "Hf31–O89": 2.94, "Hf35–O43": 3.24, "Si138–O170": 2.84}, "largest_move_of_a_host_atom_angstrom": {"within 5 Å": 1.32, "beyond": 0.98}, "localised_orbitals": [{"eV": 3.0, "spin": "both", "filling": 1.0, "share_on_the_near_atoms": 0.95, "largest_shares": {"C226": 0.38, "O170": 0.23, "Si138": 0.1, "Hf5": 0.09}}, {"eV": 6.14, "spin": "both", "filling": 0.0, "share_on_the_near_atoms": 0.87, "largest_shares": {"C226": 0.43, "O170": 0.15}}], "included_correction_for_periodic_images_eV": 0.59, "near_atoms_angstrom": {"C226": [0.96, -1.52, 0.37], "O170": [-0.18, -1.62, 0.84], "O187": [-0.09, 0.64, 1.84], "O85": [-1.16, 1.87, -0.01], "Si138": [1.67, -1.98, -1.28], "O67": [1.88, -0.62, -2.13], "O115": [-2.38, -0.25, 1.7], "O54": [2.79, 0.66, 1.16], "Hf31": [-1.78, 1.73, 1.92], "Hf15": [-0.75, -1.0, 2.89], "O63": [1.43, -0.81, 2.92], "O62": [-2.7, -1.45, -1.67], "Hf32": [1.39, 1.32, 2.92], "Hf5": [2.95, -1.55, 1.6], "O208": [-1.35, -3.44, -0.57], "O213": [3.07, -2.35, -0.53], "O203": [-0.02, 2.86, 2.79], "O60": [1.09, -3.11, -2.3], "O102": [-1.44, -2.84, 2.49], "O214": [1.62, -3.67, 1.2], "Hf16": [-0.35, -4.06, 1.02], "O103": [-1.58, 0.59, 3.97], "O223": [-3.35, 2.73, 0.55], "O216": [-3.62, -2.65, 0.53], "Hf28": [-4.22, -1.02, 1.54], "O75": [-4.6, -0.24, -0.29], "O73": [-0.07, -1.72, 4.81], "O183": [4.8, -0.58, 2.01], "O105": [-2.87, 2.88, 3.35], "O218": [3.13, -2.42, 3.52], "O89": [-4.27, 0.69, 3.07], "Hf4": [3.44, -4.33, 0.24], "O212": [4.4, -3.12, 1.55], "O92": [-4.22, -2.55, 3.03], "Hf22": [-2.77, -4.01, 3.47], "O55": [-2.36, -3.04, 5.25], "Hf13": [4.95, -3.3, 3.49], "Hf18": [-0.44, -3.25, 6.17], "Hf35": [-3.51, -1.86, 6.77]}}, "higher_forms_without_the_electronic_search": {"r²SCAN": [{"eV_higher": 0.48, "net_spin_moment_mu_B": 0, "new_bonds_angstrom": {"Hf5–C226": 2.33, "Hf15–O115": 2.15, "Hf15–C226": 2.35, "Hf35–O55": 2.23, "Hf37–O186": 2.48, "O170–C226": 1.32}, "broken_bonds_angstrom": {"Hf5–O170": 3.24, "Hf15–O55": 3.54, "Hf28–O212": 3.17, "Hf31–O89": 2.83, "Hf35–O43": 3.24, "Hf37–O184": 3.32}}, {"eV_higher": 0.66, "net_spin_moment_mu_B": 0, "new_bonds_angstrom": {"Hf5–C226": 2.35, "Hf15–O115": 2.15, "Hf15–C226": 2.24, "Hf35–O55": 2.21, "Hf37–O186": 2.59, "O170–C226": 1.42, "O187–C226": 1.54}, "broken_bonds_angstrom": {"Hf5–O170": 3.29, "Hf15–O55": 3.47, "Hf28–O212": 3.15, "Hf35–O43": 3.25, "Hf37–O184": 3.25}}, {"eV_higher": 0.95, "net_spin_moment_mu_B": 0, "new_bonds_angstrom": {"Hf15–O115": 2.13, "Hf15–C226": 2.87, "Hf16–C226": 2.69, "Hf35–O55": 2.23, "Hf35–O184": 2.77, "Hf37–O186": 2.37, "Si138–C226": 1.93, "O170–C226": 1.22}, "broken_bonds_angstrom": {"Hf5–O170": 4.4, "Hf15–O55": 3.59, "Hf28–O212": 3.14, "Hf31–O89": 2.88, "Hf35–O43": 3.25, "Hf37–O184": 3.43, "Si138–O170": 2.56}}]}}], "to_add_to_HSE06's_formation_energies_eV": {"with Hf from amorphous HfO₂ that is in equilibrium with the element O": -10.39}, "charges_tried_and_not_held": {"r²SCAN": {"+4": "a hole lay in the stack's own filled states, wholly or in part", "+3": "a hole lay in the stack's own filled states, wholly or in part"}}, "agreement_of_the_functionals": {"formation_energies_of_one_sign": "7 of 7"}, "run_times": ["r²SCAN relaxation in our DFT code (225 atoms): 109 s on 16 vCPUs (AMD EPYC).", "search of the defect's forms with the learned potential PET-MAD, 2 runs (225 atoms): 701 to 894 s each on 16 vCPUs (AMD EPYC).", "r²SCAN single point with a search for lower states in our DFT code (225 atoms): 203 s on 16 vCPUs (AMD EPYC).", "r²SCAN rough single points on the proposed forms in our DFT code, 8 runs (225 atoms): 102 to 236 s each on 16 vCPUs (AMD EPYC, AMD EPYC 9755, Intel Xeon 6975P-C).", "r²SCAN relaxation in our DFT code, 66 runs (225 atoms): 13 to 46 s each on one H100.", "relaxations with a learned potential, and not DFT, 12 runs (225 atoms): 9 to 28 s each on one shared H100.", "r²SCAN single point with a search for lower states in our DFT code, 12 runs (225 atoms): 15 to 22 s each on one H100.", "HSE06 relaxation in our DFT code (225 atoms): 633 s on 16 vCPUs (AMD EPYC).", "HSE06 single point with a search for lower states in our DFT code (225 atoms): 48 s on one H200.", "HSE06 relaxation in our DFT code, 18 runs (225 to 450 atoms): 21 to 168 s each on one H100.", "HSE06 single point with a search for lower states in our DFT code, 15 runs (225 atoms): 41 to 70 s each on one H100.", "HISS single point with a search for lower states in our DFT code, 7 runs (225 atoms): 58 to 74 s each on one H100.", "HISS single point with a search for lower states in our DFT code (225 atoms): 75 s on one H200.", "TASK single point with a search for lower states in our DFT code, 7 runs (225 atoms): 14 to 23 s each on one H100.", "TASK single point with a search for lower states in our DFT code (225 atoms): 191 s on 16 vCPUs (AMD EPYC)."]}